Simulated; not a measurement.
{"material": "amorphous Sc₂O₃", "defect": "N in place of O", "method": "These results are calculated by density functional theory, in the hybrid HSE06 unless a key names another functional. The film is modelled by 6 periodic cells, with no surface, which were chosen from 11 for a low energy and a wide gap. First the learned potential PET-MAD-S 1.6 quenched them from the melt at about 300 K/ps, with springs to keep hot anions from pairing. r²SCAN then aged each by keeping whichever of over 100 local disturbances lowered it, and r²SCAN+rVV10 relaxed it to zero stress. Plain r²SCAN then relaxed its atoms once more. Each site is a random O atom of a cell. The film only relaxes about the defect, and isn't melted or annealed with it, so an impurity that was there during growth may be bonded otherwise. Our plane-wave PAW DFT code relaxed each charge at fixed volume and spin, first in r²SCAN (500 eV) from distorted starts and from the neighbouring charges' structures, and then in HSE06 (450 eV) from the best of those, at Γ. Spin–orbit coupling and zero-point motion are left out. Charged cells have Kumagai and Oba's correction, and vertical levels that of Gake et al., both in our own code, with the film's dielectric constants from perturbation theory in r²SCAN, at Γ in one to three of its cells.", "known_error": "In our tests, mostly on vacancies, H and main-group guests in oxides and nitrides, a site's thermodynamic level in HSE06 moved by 0.05 eV in VASP at the same structures (root mean square), by 0.2 in a cell four times as large, and by 0.2 with 60% more starts, which moved a mean of six sites by 0.1. Most hardly moved, and a few by 1 eV or more. Those starts moved HSE06's vertical levels by 0.4 eV, and formation energies in both HSE06 and r²SCAN by 0.2, apart from two sites in Si₃N₄. Where we compared them, HSE06's gaps of such cells lay from about 1.5 eV under measured ones (SiO₂ and AlN) to about 1 over (Nb₂O₅), so whether a level near an edge is in a real film's gap isn't settled.", "check_against_measurements": "In HSE06, eleven vertical levels in amorphous oxides were 0.9 eV from measured absorption, photoemission and detrapping energies (root mean square), which misses our bar of 0.6, though an absorption also has the attraction that these leave out. The error in a change was 1.2 eV, against 2.1 for predicting none. HSE06's thermodynamic levels in two silicate glasses failed against redox potentials in melts: under 80% of pairs were in order, and changes were worse than predicting none. A melt compensates each charge and these cells don't, and the errors follow the defect's charge, by about 1 eV for each unit.", "definitions": "A level is the Fermi level at which two relaxed charges are equal in energy, whatever barrier lies between them. A vertical level keeps the atoms of its first charge, and has no attraction between electron and hole. Each method's edges are its own highest filled and lowest empty levels of the same cell with nothing added. They can be tail states, and they and the film's own traps can lie on the miscoordinated atoms that a fast quench leaves. U is the level at which a charge gains an electron less that at which it loses one. It is given only at sites where every carrier is on or beside the defect, so its mean needn't be the difference of the mean levels. A carrier counts as spread if under about half of it lies in a sphere of 15 atoms' volume. So small a cell can't hold a shallow, hydrogen-like state. A state with no unpaired electron is spin-restricted. Each method has its own state of each charge, which is the lowest that it found, except that one with a spread carrier has to be 0.7 eV lower to count, and one with a carrier trapped elsewhere 0.5 eV. Charges that weren't tried can be lower, as the film itself can trap further carriers. A bond is any contact within 0.45 Å of the covalent radii's sum that no third atom bridges at over 80°. Formation energies have the Fermi level at the method's own valence edge, and exchange atoms with N₂ molecules and O₂ molecules. They leave out what the glass itself gained, where undoing the defect shows a gain. An atom's spin or share is that in its Voronoi cell.", "charges_tried": ["+1", "0", "−1"], "site": "6 of 6", "place_angstrom": [4.62, 3.0, 5.43], "bonds_of_the_O_that_was_there_in_r2scan": "Sc at 2.01, Sc at 2.04, Sc at 2.04 Å", "the_host_cells_atoms_by_number_of_bonds_in_r2scan": {"O": {"3": 11, "4": 47, "5": 5}, "Sc": {"5": 11, "6": 26, "7": 5}}, "structure_before_relaxing_made_from_the_r2scan_host": {"lattice_angstrom": [[10.749, 0.004, 0.119], [0.006, 10.828, -0.389], [0.119, -0.389, 11.073]], "positions_angstrom": {"O1": [7.87, 3.09, 1.65], "O2": [8.05, 6.37, 4.39], "O3": [10.41, 5.9, 5.78], "O4": [9.61, 8.1, 2.52], "O5": [0.47, 0.42, 10.65], "O6": [5.82, 0.09, 9.94], "O7": [10.68, 8.54, 6.09], "O8": [8.49, 8.98, 4.66], "O9": [9.65, 0.44, 4.93], "O10": [7.33, 9.63, 2.13], "O11": [8.49, 6.71, 7.61], "O12": [3.04, 10.02, 10.82], "O13": [5.06, 10.69, 5.31], "O14": [1.41, 7.15, 3.74], "O15": [2.46, 1.36, 5.03], "O16": [10.0, 0.78, 2.23], "O17": [8.26, 1.19, 7.16], "O18": [8.86, 2.32, 9.85], "O19": [8.72, 3.81, 4.57], "O20": [0.76, 10.02, 3.03], "O21": [8.19, 4.95, 10.36], "O22": [0.47, 8.38, 8.57], "O23": [3.87, 9.91, 2.3], "O24": [2.87, 8.77, 5.28], "O25": [8.31, 9.67, 8.05], "O26": [4.74, 6.94, 1.35], "O27": [3.66, 5.22, 3.93], "O28": [5.63, 8.47, 4.0], "O29": [10.45, 9.1, -0.01], "O30": [10.24, 5.45, 3.1], "O31": [7.9, 7.93, 10.43], "O32": [3.59, 4.81, 8.78], "O33": [10.65, 6.36, 0.24], "O34": [5.71, 0.81, 1.76], "O35": [0.77, 2.86, 8.81], "O36": [5.37, 4.53, 0.22], "O37": [4.52, 6.53, 6.08], "O38": [5.31, 8.5, 7.76], "O39": [2.96, -0.4, 8.24], "O40": [6.33, 2.83, 9.13], "O41": [6.06, 6.21, 9.04], "O42": [3.1, 2.01, 10.81], "O43": [2.4, 5.02, 1.35], "O44": [8.42, 0.02, 10.83], "O45": [0.68, 5.55, 8.78], "O46": [0.11, 0.12, 7.93], "O47": [1.96, 4.44, 5.77], "O48": [3.23, 2.32, 8.07], "O49": [1.15, 3.18, 3.33], "O50": [1.83, 8.14, 1.21], "O51": [6.68, 4.62, 6.57], "O52": [9.13, 4.09, 7.77], "O53": [2.13, 7.05, 7.15], "O54": [10.56, 2.51, 5.88], "O55": [5.52, 8.52, 10.67], "O56": [10.68, 3.56, 0.59], "O57": [6.91, 1.3, 4.12], "O58": [7.58, 6.55, 1.63], "O59": [3.23, 7.63, 9.7], "O60": [6.18, 4.54, 3.26], "O61": [4.07, 2.88, 2.43], "O62": [1.91, 1.2, 2.07], "Sc63": [10.06, 7.41, 4.41], "Sc64": [0.09, 4.18, 4.66], "Sc65": [9.51, 1.89, 0.65], "Sc66": [7.46, 0.83, 9.07], "Sc67": [2.32, 8.95, 3.33], "Sc68": [8.28, 4.92, 2.87], "Sc69": [6.18, 2.53, 2.78], "Sc70": [9.14, 7.6, 0.65], "Sc71": [4.33, 9.62, 9.21], "Sc72": [4.37, 3.19, 9.66], "Sc73": [5.67, 10.42, 3.31], "Sc74": [9.24, 10.09, 2.96], "Sc75": [8.39, 1.95, 5.29], "Sc76": [3.9, 1.34, 6.37], "Sc77": [4.17, 6.64, 8.16], "Sc78": [3.02, 3.25, 4.24], "Sc79": [0.97, 10.42, 0.84], "Sc80": [5.35, 4.88, 5.12], "Sc81": [6.25, 6.8, 0.02], "Sc82": [10.0, 2.2, 7.77], "Sc83": [7.33, 7.86, 3.26], "Sc84": [7.17, 3.7, -0.13], "Sc85": [10.22, 4.27, 10.02], "Sc86": [0.98, 6.3, 1.9], "Sc87": [4.82, 8.74, 5.77], "Sc88": [7.22, 7.95, 8.52], "Sc89": [1.62, 9.13, 6.96], "Sc90": [6.76, 10.26, 0.19], "Sc91": [7.28, 4.61, 8.44], "Sc92": [1.68, 3.15, 1.28], "Sc93": [10.01, 9.87, 9.41], "Sc94": [1.87, 1.11, 9.23], "Sc95": [1.27, 7.26, 10.09], "Sc96": [8.44, 5.31, 6.04], "Sc97": [4.36, 5.07, 1.99], "Sc98": [3.74, 8.54, 0.66], "Sc99": [0.73, 1.2, 3.98], "Sc100": [2.01, 4.13, 7.79], "Sc101": [3.73, 1.02, 1.32], "Sc102": [9.27, 10.05, 6.22], "Sc103": [10.61, 6.81, 7.54], "Sc104": [2.6, 6.42, 5.29], "N105": [4.62, 3.0, 5.43]}}, "gap_in_hse06_ev": 5.51, "gap_in_r2scan_ev": 4.24, "levels": [{"charges": "+1/0", "above_valence_edge_in_hse06_ev": 2.26, "below_conduction_edge_in_hse06_ev": 3.25, "above_valence_edge_in_r2scan_ev": 1.32}, {"charges": "0/−1", "above_valence_edge_in_hse06_ev": 2.02, "below_conduction_edge_in_hse06_ev": 3.49, "above_valence_edge_in_r2scan_ev": 1.27}, {"charges": "+1/−1", "above_valence_edge_in_hse06_ev": 2.14, "below_conduction_edge_in_hse06_ev": 3.37, "above_valence_edge_in_r2scan_ev": 1.3}], "vertical_levels": [{"from_charge": "0", "to_charge": "+1", "above_valence_edge_in_hse06_ev": 0.57, "below_conduction_edge_in_hse06_ev": 4.94}, {"from_charge": "0", "to_charge": "−1", "above_valence_edge_in_hse06_ev": 3.62, "below_conduction_edge_in_hse06_ev": 1.89}, {"from_charge": "−1", "to_charge": "0", "above_valence_edge_in_hse06_ev": 0.76, "below_conduction_edge_in_hse06_ev": 4.75}], "u_by_charge_in_hse06_ev": {"0": -0.24}, "states_in_hse06": [{"charge": "+1", "unpaired_electrons": 0, "carriers": "on or beside the defect", "lowest_of_the_charges_tried_at_fermi_levels": "below 2.14 eV", "formation_energy_in_hse06_ev": 3.29, "formation_energy_in_r2scan_ev": 4.08, "correction_included_in_hse06_ev": 0.09, "bonds_of_the_added_N": "O at 1.50, Sc at 2.04, Sc at 2.07, Sc at 2.21 Å", "new_bonds_between_anions": ["O15–N105 at 1.50 Å"], "other_minima": [{"uncorrected_energy_over_this_in_hse06_ev": 0.27, "unpaired_electrons": 0}, {"uncorrected_energy_over_this_in_hse06_ev": 0.35, "unpaired_electrons": 2}], "unpaired_electrons_tried_in_either_method": [0, 2], "starts": {"HSE06": 5, "r²SCAN": 13}, "largest_force_ev_per_angstrom": 0.025, "relaxed_positions_of_atoms_that_moved_over_0.15_angstrom": {"O9": [9.51, 0.48, 4.89], "O10": [7.29, 9.73, 2.23], "O12": [3.12, 10.0, 10.98], "O13": [5.4, 10.5, 5.61], "O14": [1.52, 7.27, 3.84], "O15": [2.51, 1.24, 4.92], "O21": [8.26, 4.88, 10.16], "O23": [3.95, 9.7, 2.6], "O24": [2.93, 9.4, 5.51], "O27": [3.8, 5.2, 3.99], "O28": [5.66, 7.79, 4.29], "O37": [4.33, 6.6, 6.19], "O39": [2.92, -0.42, 8.41], "O48": [3.2, 2.21, 7.96], "O51": [6.5, 4.87, 6.35], "O52": [8.8, 3.78, 7.33], "O53": [1.98, 7.15, 7.03], "O57": [6.75, 1.61, 4.23], "O60": [6.21, 4.64, 3.11], "O61": [4.04, 3.03, 2.31], "Sc67": [2.31, 9.13, 3.59], "Sc69": [6.19, 2.67, 2.67], "Sc73": [5.47, 10.84, 3.57], "Sc76": [3.69, 0.66, 6.56], "Sc80": [5.63, 5.77, 4.78], "Sc86": [1.01, 6.44, 1.95], "Sc87": [4.85, 8.62, 5.9], "Sc91": [7.17, 4.6, 8.26], "Sc98": [3.77, 8.56, 0.86], "Sc99": [0.62, 1.26, 3.88], "Sc101": [3.73, 1.19, 1.23], "Sc104": [2.53, 6.25, 5.33], "N105": [3.97, 1.47, 4.68]}}, {"charge": "0", "unpaired_electrons": 1, "carriers": "on or beside the defect", "formation_energy_in_hse06_ev": 5.55, "formation_energy_in_r2scan_ev": 5.4, "bonds_of_the_added_N": "Sc at 2.12, Sc at 2.12, Sc at 2.14 Å", "atoms_with_most_spin": [{"atom": "N105", "spin": 0.88}], "unpaired_electrons_tried_in_either_method": [1], "starts": {"HSE06": 2, "r²SCAN": 16}, "largest_force_ev_per_angstrom": 0.033, "relaxed_positions_of_atoms_that_moved_over_0.15_angstrom": {"O51": [6.67, 4.77, 6.59], "Sc76": [3.81, 1.22, 6.43], "N105": [4.64, 2.97, 5.59]}}, {"charge": "−1", "unpaired_electrons": 0, "lowest_of_the_charges_tried_at_fermi_levels": "above 2.14 eV", "formation_energy_in_hse06_ev": 7.57, "formation_energy_in_r2scan_ev": 6.68, "correction_included_in_hse06_ev": 0.07, "bonds_of_the_added_N": "Sc at 2.06, Sc at 2.07, Sc at 2.09, Sc at 2.21 Å", "unpaired_electrons_tried_in_either_method": [0], "starts": {"HSE06": 2, "r²SCAN": 9}, "largest_force_ev_per_angstrom": 0.025, "relaxed_positions_of_atoms_that_moved_over_0.15_angstrom": {"O39": [2.89, -0.48, 8.35], "O57": [7.15, 1.11, 4.04], "O61": [4.0, 2.95, 2.29], "Sc69": [5.99, 2.54, 3.11], "Sc76": [4.04, 1.44, 6.2], "N105": [4.89, 2.88, 5.0]}}]}